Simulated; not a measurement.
{"formula": "V2FePt", "space_group": "P4/mmm", "property": "relaxed structure and formation energy", "method": {"name": "r²SCAN", "program": "dft", "known_error": "On magnetic metals in our tests, it missed measured formation enthalpies by 0.08 eV per atom and volumes by 2% on average. Its competing phases and elements may have used any of our builds. Put on one zero, their energies agreed within 0.13 meV per atom in nine of ten, but about one magnetic run in fifty ended in another state."}, "notes": ["A learned potential took the relaxation's first steps, and DFT finished it. No distortion of lower symmetry was looked for, except any that an order of spins or orbitals brings, so the crystal may be unstable against one.", "The values with spin–orbit coupling rest on a further run, with no atom moved and the spins started along c. All the others leave it out.", "The hull is built from a list of measured and predicted phases of these elements, in the same method. Most of those were relaxed by a learned potential and then loosely by DFT, which in a few left the potential's cell as it was.", "In our tests the cohesive energies of 22 transition metals missed by 0.4 eV per atom on average, and a compound carries its elements' errors in proportion.", "The states at the Fermi level are averaged over about 0.1 eV.", "The formation energy is relative to bcc V, ferromagnetic bcc Fe and fcc Pt.", "Our list of phases has no other structure of this formula, so none was compared.", "r²SCAN puts the magnetic metals Cr, Fe and Co too low in energy beside many of their compounds, so one that has been made can seem unstable, most of all where that element is among its competing phases. In our tests, the formation energies of CoSb, Co₂P, Zr₂Co, HfCo₂, FeGe, FeSi and Cr₃Si lay about 0.1 to 0.2 eV per atom above measured ones, but those of Pt's alloys with Cr or Fe (CrPt₃, FePt, FePt₃ and Fe₃Pt) lay about as far below.", "r²SCAN can give a metal moments that are too large, or that the real one lacks, and can choose the wrong order."], "values": {"formation_energy_eV_per_atom": -0.287, "energy_above_hull_meV_per_atom": 141, "cohesive_energy_eV_per_atom": 5.21, "band_gap_eV": 0.0, "states_at_fermi_level_per_eV_per_atom": 0.8, "unenhanced_sommerfeld_coefficient_mJ_per_K2_per_mol_of_atoms": 1.89, "density_g_per_cm3": 10.7, "volume_Å3_per_atom": 13.69, "magnetic_order": "ferrimagnetic", "kind_of_order_is_decided_in_this_method": true, "net_moment_μB_per_formula_unit": 0.92, "formation_energy_with_spin_orbit_eV_per_atom": -0.289, "band_gap_with_spin_orbit_eV": 0.0, "states_at_fermi_level_with_spin_orbit_per_eV_per_atom": 0.83, "dimensions_of_bonding": 3, "is_polar": false, "nearest_neighbours_Å": {"V–Fe": 2.68, "V–Pt": 2.68}, "neighbours": {"V": "4 Fe at 2.68 Å, 4 Pt at 2.68 Å and 4 V at 2.70 Å [cuboctahedron]", "Fe": "8 V at 2.68 Å and 4 Pt at 2.70 Å [cuboctahedron]", "Pt": "8 V at 2.68 Å and 4 Fe at 2.70 Å [cuboctahedron]"}, "shortest_distances_of_other_pairs_Å": {"Fe–Fe": 3.76, "Pt–Pt": 3.76}, "lowest_mixture_of_other_formulas": [{"formula": "VFe3", "space_group": "Immm", "share_of_atoms": 0.333, "formation_energy_eV_per_atom": -0.115, "structure_is_from": "our own calculations"}, {"formula": "VPt", "space_group": "Pmma", "share_of_atoms": 0.333, "formation_energy_eV_per_atom": -0.678, "structure_is_from": "the Materials Project"}, {"formula": "V3Pt", "space_group": "Pm-3n", "share_of_atoms": 0.333, "formation_energy_eV_per_atom": -0.492, "structure_is_from": "the Materials Project"}], "energy_above_that_mixture_meV_per_atom": 141}, "structure": {"cell": {"a": 3.814, "c": 3.763}, "sites": [["V", "2e", 0, 0.5, 0.5], ["Fe", "1a", 0, 0, 0], ["Pt", "1c", 0.5, 0.5, 0]], "relaxed_in": "r²SCAN", "before_relaxation": {"source": "a calculated one from the Alexandria database", "space_group": "P4/mmm", "cell": {"a": 3.737, "c": 3.784}, "sites": [["V", "2e", 0, 0.5, 0.5], ["Fe", "1a", 0, 0, 0], ["Pt", "1c", 0.5, 0.5, 0]]}}, "run_times": {"relaxation_and_ground_state": ["The learned potential PET-OMat, first guess at the structure, which DFT may not use (4 atoms): 11 s on 4 vCPUs (AMD EPYC).", "r²SCAN single point (4 atoms, 180 k-points, spin-polarised): 16 s on 4 vCPUs (Intel Xeon).", "r²SCAN relaxation (4 atoms, 686 k-points, spin-polarised, 8 steps): 26 s on 4 vCPUs (Intel Xeon).", "r²SCAN relaxation, 3 runs (spin-polarised): from 13 s (8 atoms, 384 k-points, 7 steps) to 26 s (4 atoms, 3,744 k-points, 6 steps) on 16 vCPUs, summing to 53 s.", "r²SCAN single point, 12 runs (light settings): from 3 s (4 atoms, 588 k-points) to 52 s (8 atoms, 320 k-points, spin-polarised) on 4 vCPUs, summing to 3.1 min.", "r²SCAN single point (8 atoms, 1,960 k-points, spin-polarised): 14 s on 16 vCPUs (Intel Xeon).", "r²SCAN single point with band energies (4 atoms, 3,920 k-points, bands at 322 k-points, spin-polarised): 13 s on 16 vCPUs (AMD EPYC).", "r²SCAN single point with density of states (4 atoms, 2,662 k-points, spin-polarised): 28 s on 4 vCPUs (Intel Xeon).", "r²SCAN+SOC single point with density of states (4 atoms, 2,662 k-points): 43 s on 16 vCPUs (Intel Xeon).", "Together these used 51 vCPU-minutes."]}}